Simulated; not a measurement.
{"formula": "C17H13NO5", "space_group": "P-1", "property": "band gap", "method": {"name": "HSE06, without phonons or spin–orbit coupling, but for the values that name the coupling", "program": "dft", "known_error": ""}, "notes": ["Coordinates of k are in the reciprocal axes of the conventional cell."], "structure": {"cell": {"a": 6.493, "b": 7.129, "c": 15.218, "alpha": 80.46, "beta": 78.42, "gamma": 74.09}, "sites": [["C", "2i", 0.0061, 0.0216, 0.2857], ["C", "2i", 0.008, 0.4674, 0.319], ["C", "2i", 0.0244, 0.6052, 0.1832], ["C", "2i", 0.0408, 0.3638, 0.4068], ["C", "2i", 0.0815, 0.6844, 0.0944], ["C", "2i", 0.0837, 0.2396, 0.957], ["C", "2i", 0.098, 0.7908, 0.4476], ["C", "2i", 0.1139, 0.1493, 0.573], ["C", "2i", 0.1298, 0.6842, 0.5323], ["C", "2i", 0.1626, 0.0357, 0.6524], ["C", "2i", 0.1926, 0.3914, 0.7827], ["C", "2i", 0.2209, 0.9601, 0.3034], ["C", "2i", 0.2575, 0.3064, 0.4294], ["C", "2i", 0.2652, 0.8469, 0.3828], ["C", "2i", 0.2996, 0.2408, 0.9207], ["C", "2i", 0.3601, 0.317, 0.8317], ["C", "2i", 0.4874, 0.7355, 0.8863], ["H", "2i", 0.0454, 0.1788, 0.0267], ["H", "2i", 0.1897, 0.815, 0.7918], ["H", "2i", 0.2483, 0.6847, 0.0664], ["H", "2i", 0.291, 0.6436, 0.5505], ["H", "2i", 0.3283, 0.9859, 0.6649], ["H", "2i", 0.3474, 0.0088, 0.2547], ["H", "2i", 0.348, 0.2512, 0.1152], ["H", "2i", 0.3706, 0.8544, 0.9198], ["H", "2i", 0.4292, 0.7996, 0.3978], ["H", "2i", 0.4238, 0.1794, 0.9629], ["H", "2i", 0.4454, 0.3422, 0.2365], ["H", "2i", 0.4691, 0.5947, 0.9242], ["H", "2i", 0.4741, 0.6797, 0.1972], ["O", "2i", 0.0297, 0.8614, 0.7906], ["O", "2i", 0.2031, 0.4775, 0.6955], ["O", "2i", 0.2812, 0.2009, 0.5134], ["O", "2i", 0.421, 0.3409, 0.3833], ["O", "2i", 0.4418, 0.7542, 0.7974], ["N", "2i", 0.1481, 0.5131, 0.2499]], "relaxed_in": "r²SCAN+rVV10", "starting_structure": "a measured one from the Crystallography Open Database"}, "values": {"band_gap_eV": 2.74, "gap_type": "indirect", "valence_top_at": "zone-boundary point k = (0.5, 0.5, 0)", "conduction_bottom_at": "Γ", "least_direct_gap_eV": 2.81, "least_direct_gap_at": "zone-boundary point k = (0, 0.5, 0.5)", "band_gap_with_spin_orbit_eV": 2.74}, "ground_state": {"method": "r²SCAN+rVV10", "program": "dft", "energy_above_hull_meV_per_atom": 230, "band_gap_eV": 2.16, "magnetic_order": "none"}, "notes_on_the_results": {"notes": ["Spin–orbit coupling doesn't change the gap in r²SCAN on this structure, and so is taken not to change HSE06's."]}, "run_times": {"this_property": ["HSE06 single point with band energies (72 atoms, 16 k-points, bands at 4 k-points): 27 s on 32 vCPUs (AMD EPYC).", "r²SCAN single point, 2 runs (72 atoms): 10 s (16 k-points) and 59 s (72 k-points) on 16 vCPUs (Intel Xeon).", "r²SCAN single point with band energies, 2 runs (72 atoms, 16 k-points): 41 s (bands at 70 k-points) and 65 s (bands at 59 k-points) on 16 vCPUs (Intel Xeon).", "r²SCAN+SOC single point with band energies (72 atoms, 16 k-points, with a search for the band edges over many further k-points): 45 s on 16 vCPUs (Intel Xeon).", "Together these used 73 vCPU-minutes.", "Of these, the runs added for a study of the band edges with spin–orbit coupling (methods run: r²SCAN, r²SCAN+SOC) used 59 vCPU-minutes.", "A calculation may also rest on runs that weren't added for it."]}}